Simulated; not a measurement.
{"subject": "A step of wet etching: the Si–O bond of Si(SiH₃)₃–OH, attacked in water by H₃PO₄, with 3 further water molecules", "context": "The cluster is a free molecule that stands for one site of silicon, with no lattice to hold it. The etchant is met in hot phosphoric acid. Clusters and etchants are crossed systematically, so this needn't be a workable etch, and one step's rate isn't a film's etch rate.", "cluster_smiles": "[SiH3][Si:1]([SiH3])([SiH3])[OH:2]", "etchant_smiles": "[OH:3]P(O)(O)=O", "numbered_atoms": "1 is the centre, 2 leaves it, and 3 or an atom like it attacks. Protons on N, O, S and halogens are free to move, so the names are of the starting forms.", "total_charge": 0, "method": {"search": "A learned potential (OrbMol-v2), with a correction for the solvent that we fitted to DFT, searched at random for the complexes, intermediates and saddles, with protons passing directly or by way of the other molecules. It kept only paths on which the named etchant breaks the named bond, though a water may bind the centre too, and which leave the cluster's other bonds whole. So an attack by another of the molecules, on another bond or on a capping group may be faster. Most of that search ran on a quicker network that we taught to copy the potential, which then refined the lowest. All structures are closed shells, so no path by way of radicals, or of the solid's own electrons and holes, was searched.", "structures_and_vibrations": "B3LYP-D4 in PySCF, in a C-PCM continuum of water with SMD's radii (but at least 2 Å for metals), then converged the lowest candidates, followed each saddle downhill to both its ends by relaxations in short steps, and gave the vibrations, by differences of its forces. Its basis is def2-SVP on H to F, and def2-TZVP on heavier atoms without the main groups' f functions, with diffuse functions on N, chalcogens and halogens. Every structure, vibration and energy here is from DFT or beyond. ", "energies": "Final energies are single points by PySCF, in the def2-TZVPD basis with density fitting, in SMD's continuum of water at 25 °C, with SMD18's radii for Br and I and at least 2 Å for each metal. Elements past Kr have def2's scalar-relativistic core potentials, and there is no other relativity, no spin–orbit coupling and no counterpoise correction. The second continuum is C-PCM, with 1.2 times the van der Waals radii (1.32 Å for H, and at least 2.4 Å for metals) and no surface tensions. The values in a vacuum are on the same structures. There most ions with two or more negative charges don't bind their last electrons, which only the basis holds in. CCSD(T) is a composite estimate of its basis limit in a vacuum, with ωB97M-V's solvation energy added: Hartree–Fock in quadruple zeta, MP2's correlation extrapolated from triple and quadruple zeta (both by PySCF), and Psi4's DLPNO-CCSD(T) less its local MP2 in triple zeta, with its normal cut-offs, but for a tight one on pairs and looser ones on triples. The bases are jun-cc-pV(n+d)Z for H, B to F and Al to Cl, cc-pwCVnZ for the d block, and aug-cc-pwCVnZ less its highest diffuse shell for the heavier p block, with core potentials from Cu on. The d block's outer cores and the heavier p block's d shells are correlated, and other cores are frozen. On 14 small reactions of ours, the local approximation was 0.014 eV (0.6% of their mean size) from canonical CCSD(T) on average, and at most 0.04 eV (3%), and bound every complex a little too weakly.", "charges_and_bond_orders": "Charges, Wiberg's bond orders (both in intrinsic atomic orbitals) and frontier levels are ωB97M-V's in SMD. Atoms are numbered by their lines in that point's own structure, and angles are in degrees.", "free_energies": "A free energy adds to each method's energy the zero-point and thermal terms of a rigid rotor and harmonic oscillator, with Grimme's free-rotor entropy for soft modes, at 1 mol/L. Each state is the lowest arrangement that was found for it, with no symmetry number or entropy of conformers, so values are for one bond. Changes of conformer and of hydrogen bonds, the moves of protons away from an intermediate's centre or within the reactants' and products' complexes, and a metal's uptake of water are all taken to be fast.", "barriers_and_rates": "The barrier is the largest rise in free energy along the path, from the separate reactants, their complex, or any intermediate that is reached before that rise's top. B3LYP-D4, with estimated thermal terms, judges which minima off the path are so reached. But where such a minimum seemed deep enough to raise the barrier, and its way in lay within about 30 kJ/mol of that top, ωB97M-V at 25 °C settles it for all methods. Every method's barrier is along the path that is lowest by ωB97M-V, which needn't be its own lowest. Rates are Eyring's, with no tunnelling or recrossing. The continuum is that of pure water at 25 °C at every temperature, which is a rough stand-in for a hot or concentrated bath, and its own entropy is counted in the energy. Bringing molecules together costs a gas's entropy here, so a barrier from the separate reactants probably grows too fast with temperature, by roughly 15 kJ/mol in 100 K, and these rates give no reliable activation energy."}, "known_errors": "These calculations missed their check against measurements, in every method. On 31 measured rates of molecules in water, ωB97M-V's barriers are 13 kJ/mol (17%) off on average, which is over a hundredfold in rate. It orders 49 of 53 clearly different pairs of molecules' rates rightly, but its differences are about as far off as the measured ones are large. Against 19 etch rates of Si, Ge and their compounds, each taken as one site's barrier, it's 27 kJ/mol (30%) off, and orders only 16 of 21 clear pairs rightly, so it doesn't predict selectivities. Its 22 activation energies are 30 kJ/mol (51%) too low on average. No molecule tested an oxidation, fluoride's attack on Si, or any bond of Si or Ge but Si–O, and nothing tested HfO₂, ZrO₂, a low-k film or any III–V compound but AlN. For Si–O bonds, ωB97M-V's barriers are 13 kJ/mol (19%) too high on average for four methylsiloxanes with H₃O⁺ and OH⁻, but 30 (30%) too low against six etch rates of silica. In our own tests, three new searches in place of the one, with an earlier and less thorough way of following them up, moved 102 barriers by 4 kJ/mol (6%) on average, 13 of them by over 10, and by at most 26. Converging and vibrating the structures again in a triple-zeta basis on every atom moved 21 smaller cases' barriers by 1.2 kJ/mol (1.4%) on average, and by at most 4. The forces leave out the grid's response. Adding it, on a finer grid, moved 34 structures' free energies by 0.3 kJ/mol on average (0.4% of a typical barrier), and by at most 3.", "separate_reactants": {"about": "The zero of every level is the cluster alone at 1 mol/L, and the etchant together with its waters at 1 mol/L, each in the continuum.", "cluster": {"centre": "Si2", "centre's_charge": 0.52, "centre's_neighbours": [{"atoms": "Si2–O1", "group": "OH, which leaves", "length_ang": 1.682, "bond_order": 0.74, "charge": -0.9, "hydrogen_bonds_accepted": 0}, {"atoms": "Si2–Si3", "group": "SiH₃", "length_ang": 2.348, "bond_order": 0.97, "charge": 0.39, "angle_from_the_leaving_atom": 106}, {"atoms": "Si2–Si4", "group": "SiH₃", "length_ang": 2.355, "bond_order": 0.95, "charge": 0.36, "angle_from_the_leaving_atom": 111}, {"atoms": "Si2–Si5", "group": "SiH₃", "length_ang": 2.355, "bond_order": 0.95, "charge": 0.36, "angle_from_the_leaving_atom": 111}], "highest_filled_eV": -9.275, "lowest_empty_eV": 0.667}, "etchant_with_its_waters": {"molecules": "H₃PO₄ + 3 H₂O", "highest_filled_eV": -11.023, "imaginary_modes_counted_as_real_per_cm": ["14i"]}}, "mechanism": "direct: no adduct of the new group was found to lie on the path", "lowest_path_found": [{"point": "the reactants' complex", "molecules": "Si₄H₁₀O + H₃PO₄ + 3 H₂O", "free_energy_at_25_C_kJ_per_mol": {"ωB97M-V": 19.9, "PBE0-D3(BJ)": 13.7, "r²SCAN-D4": 14.7, "LC-ωPBE-D3(BJ)": 18.8, "ωB97M-V in C-PCM": 20.3}, "energy_without_thermal_terms_by_ωB97M-V_kJ_per_mol": -45.8, "centre": "Si2", "centre's_charge": 0.49, "centre's_neighbours": [{"atoms": "Si2–O5", "group": "OH, which leaves", "length_ang": 1.681, "bond_order": 0.73, "charge": -0.87, "hydrogen_bonds_accepted": 1}, {"atoms": "Si2–Si1", "group": "SiH₃", "length_ang": 2.347, "bond_order": 0.98, "charge": 0.39, "angle_from_the_leaving_atom": 106}, {"atoms": "Si2–Si3", "group": "SiH₃", "length_ang": 2.353, "bond_order": 0.96, "charge": 0.37, "angle_from_the_leaving_atom": 110}, {"atoms": "Si2–Si4", "group": "SiH₃", "length_ang": 2.359, "bond_order": 0.95, "charge": 0.36, "angle_from_the_leaving_atom": 112}]}, {"point": "saddle 1", "what": "Between the two ends of its descents, Si2–O10 forms, Si2–O5 breaks and H27 moves from O11 to O5.", "unstable_mode_per_cm": "477i", "that_mode_mostly_changes": ["O5–H27", "O11–H27"], "free_energy_at_25_C_kJ_per_mol": {"ωB97M-V": 57.4, "PBE0-D3(BJ)": 59.8, "r²SCAN-D4": 60.3, "LC-ωPBE-D3(BJ)": 53.8, "ωB97M-V in C-PCM": 62.6}, "energy_without_thermal_terms_by_ωB97M-V_kJ_per_mol": 0.9, "centre": "Si2", "centre's_charge": 0.44, "centre's_neighbours": [{"atoms": "Si2–O5", "group": "OH, which leaves", "length_ang": 1.827, "bond_order": 0.5, "charge": -0.79, "hydrogen_bonds_accepted": 1}, {"atoms": "Si2–Si1", "group": "SiH₃", "length_ang": 2.341, "bond_order": 0.97, "charge": 0.41, "angle_from_the_leaving_atom": 96}, {"atoms": "Si2–Si3", "group": "SiH₃", "length_ang": 2.35, "bond_order": 0.97, "charge": 0.39, "angle_from_the_leaving_atom": 97}, {"atoms": "Si2–Si4", "group": "SiH₃", "length_ang": 2.341, "bond_order": 0.97, "charge": 0.41, "angle_from_the_leaving_atom": 100}, {"atoms": "Si2–O10", "group": "O(P)", "length_ang": 2.261, "bond_order": 0.21, "charge": -1.02, "hydrogen_bonds_accepted": 0, "angle_from_the_leaving_atom": 174}], "other_changing_bonds": [{"atoms": "O5–H27", "length_ang": 1.237, "bond_order": 0.39}, {"atoms": "O11–H27", "length_ang": 1.177, "bond_order": 0.45}], "other_imaginary_modes_counted_as_real_per_cm": ["3i"]}, {"point": "the products' complex", "molecules": "Si₄H₁₁PO₄ + 4 H₂O", "free_energy_at_25_C_kJ_per_mol": {"ωB97M-V": 7.8, "PBE0-D3(BJ)": 0.4, "r²SCAN-D4": 2.9, "LC-ωPBE-D3(BJ)": 3.1, "ωB97M-V in C-PCM": 5.6}, "energy_without_thermal_terms_by_ωB97M-V_kJ_per_mol": -56.5, "centre": "Si2", "centre's_charge": 0.46, "centre's_neighbours": [{"atoms": "Si2–O5", "group": "OH₂, which leaves", "length_ang": 4.849, "bond_order": 0, "charge": -0.75, "hydrogen_bonds_accepted": 1}, {"atoms": "Si2–Si1", "group": "SiH₃", "length_ang": 2.347, "bond_order": 0.97, "charge": 0.4}, {"atoms": "Si2–Si3", "group": "SiH₃", "length_ang": 2.35, "bond_order": 0.97, "charge": 0.38}, {"atoms": "Si2–Si4", "group": "SiH₃", "length_ang": 2.351, "bond_order": 0.97, "charge": 0.39}, {"atoms": "Si2–O6", "group": "O(P)", "length_ang": 1.698, "bond_order": 0.66, "charge": -0.96, "hydrogen_bonds_accepted": 0}]}], "barrier": {"at_25_C_kJ_per_mol": {"ωB97M-V": 57.4, "PBE0-D3(BJ)": 59.8, "r²SCAN-D4": 60.3, "LC-ωPBE-D3(BJ)": 53.8, "ωB97M-V in C-PCM": 62.6}, "range_over_the_methods_kJ_per_mol": 8.8, "that_range_as_percent_of_ωB97M-V's_barrier": 15, "by_ωB97M-V_it_runs": "from the separate reactants to saddle 1", "its_parts_by_ωB97M-V_kJ_per_mol": {"energy_in_a_vacuum": -58.3, "the_continuum": 59.3, "zero_point_energy": 0.6, "thermal_enthalpy": -1.2, "minus_T_times_entropy": 57.0}, "the_same_rise_by_the_structures'_B3LYP-D4_kJ_per_mol": 64.3}, "rates": [{"celsius": 25, "barrier_by_ωB97M-V_kJ_per_mol": 57.4, "log10_of_the_rate_per_second_with_1_mol_per_L_of_etchant": {"ωB97M-V": 2.7, "PBE0-D3(BJ)": 2.3, "r²SCAN-D4": 2.2, "LC-ωPBE-D3(BJ)": 3.4, "ωB97M-V in C-PCM": 1.8}, "log10_of_the_dilute_rate_constant_from_the_separate_reactants_by_ωB97M-V_L_per_mol_s": 2.7}, {"celsius": 80, "barrier_by_ωB97M-V_kJ_per_mol": 68.2, "log10_of_the_rate_per_second_with_1_mol_per_L_of_etchant": {"ωB97M-V": 2.8, "PBE0-D3(BJ)": 2.4, "r²SCAN-D4": 2.4, "LC-ωPBE-D3(BJ)": 3.3, "ωB97M-V in C-PCM": 2.0}}, {"celsius": 160, "barrier_by_ωB97M-V_kJ_per_mol": 83.8, "log10_of_the_rate_per_second_with_1_mol_per_L_of_etchant": {"ωB97M-V": 2.8, "PBE0-D3(BJ)": 2.6, "r²SCAN-D4": 2.5, "LC-ωPBE-D3(BJ)": 3.3, "ωB97M-V in C-PCM": 2.2}}], "net_reaction": {"about": "That bond's reaction with the neutral reagent, between separate molecules in the continuum with no explicit water, each at 1 mol/L but for water, which is pure. Against eight measured equilibria, ωB97M-V's net reactions are 28 kJ/mol (109%) too favourable for the four in which HF replaces a borate's OH, and 6 (47%) off on average for the rest.", "smiles": "O=P(O)(O)O + O[Si]([SiH3])([SiH3])[SiH3] >> O + O=P(O)(O)O[Si]([SiH3])([SiH3])[SiH3]", "free_energy_at_25_C_kJ_per_mol": {"ωB97M-V": 0.1, "PBE0-D3(BJ)": 0.4, "r²SCAN-D4": 4.0, "LC-ωPBE-D3(BJ)": -4.1, "CCSD(T)": -1.4, "ωB97M-V in C-PCM": 2.3}, "energy_without_thermal_terms_by_ωB97M-V_kJ_per_mol": -21.0}, "other_saddles_or_held_points": {"about": "These are the structures' own B3LYP-D4 energies, with no thermal terms, above the reactants' complex. None is on the paths above.", "list": [{"between": ["the products' complex", "an adduct"], "is_a_saddle": false, "energy_kJ_per_mol": 50.4, "changing_bonds_ang": ["Si–O 3.37"]}, {"between": ["the reactants' complex", "an adduct"], "is_a_saddle": true, "energy_kJ_per_mol": 68.5, "changing_bonds_ang": ["Si–O 2.67", "O–H 1.26", "O–H 1.57", "O–H 1.17", "O–H 1.02"]}, {"between": ["the products' complex", "an adduct"], "is_a_saddle": true, "energy_kJ_per_mol": 77.5, "changing_bonds_ang": ["Si–O 1.98", "O–H 1.32", "O–H 1.12"]}]}, "starts_in_the_search": 9812, "series": ["Si–OH, with H or SiH₃ on the centre, in which what changes is the number of SiH₃ groups on the centre", "Si(SiH₃)₃–OH with each etchant"], "structures_ang": {"the separate cluster": ["O 1.769 0.957 -0.796", "Si 0.400 0.199 -0.180", "Si 0.738 -2.098 -0.523", "Si 0.139 0.630 2.121", "Si -1.545 0.896 -1.312", "H 1.812 1.925 -0.749", "H 1.955 -2.570 0.191", "H -0.440 -2.839 0.001", "H 0.890 -2.403 -1.970", "H 1.317 0.153 2.893", "H -0.026 2.088 2.373", "H -1.073 -0.075 2.619", "H -1.761 2.358 -1.143", "H -2.724 0.178 -0.758", "H -1.449 0.602 -2.767"], "the reactants' complex": ["Si 2.739 -0.724 -1.018", "Si 1.894 0.724 0.625", "Si 3.590 2.153 1.411", "Si 1.074 -0.540 2.440", "O 0.676 1.620 -0.110", "O -1.315 0.587 -1.438", "P -2.513 0.329 -0.445", "O -2.025 -0.729 0.608", "O -3.618 -0.312 -1.358", "O -3.031 1.536 0.246", "O -1.067 -2.869 -0.494", "O -1.007 3.034 1.350", "O -2.837 -2.503 -2.613", "H 1.676 -1.657 -1.483", "H 3.846 -1.525 -0.432", "H 3.257 0.024 -2.194", "H 4.139 2.990 0.310", "H 4.694 1.338 1.985", "H 3.072 3.058 2.472", "H 0.469 -1.826 2.009", "H 2.209 -0.849 3.352", "H 0.061 0.239 3.199", "H 0.122 2.227 0.470", "H -0.494 0.967 -0.987", "H -1.601 -1.571 0.218", "H -3.351 -1.141 -1.862", "H -0.152 -2.742 -0.790", "H -1.608 -2.865 -1.317", "H -1.095 3.962 1.086", "H -1.813 2.582 0.997", "H -3.523 -3.178 -2.743", "H -2.469 -2.337 -3.497"], "saddle 1": ["Si 1.352 0.665 -1.462", "Si 0.885 -0.843 0.267", "Si -1.179 -1.169 1.342", "Si 2.709 -1.365 1.639", "O 0.832 -2.331 -0.792", "O -1.207 2.187 1.204", "P 0.177 2.211 1.758", "O 0.162 2.289 3.364", "O 0.830 3.602 1.283", "O 1.115 1.074 1.444", "O -0.702 -2.414 -2.655", "O -2.591 -0.697 -2.395", "O -2.335 1.715 -1.209", "H 2.765 1.106 -1.312", "H 0.492 1.870 -1.430", "H 1.220 0.037 -2.806", "H -2.352 -0.672 0.583", "H -1.347 -2.645 1.483", "H -1.203 -0.584 2.705", "H 3.841 -0.433 1.392", "H 2.332 -1.270 3.074", "H 3.201 -2.750 1.393", "H 0.828 -3.195 -0.349", "H -1.873 1.851 -0.343", "H -0.440 2.966 3.719", "H 1.758 3.717 1.550", "H 0.052 -2.381 -1.752", "H -1.432 -1.704 -2.533", "H -0.222 -2.191 -3.471", "H -2.441 0.160 -1.911", "H -1.880 2.307 -1.826", "H -3.346 -1.112 -1.950"], "the products' complex": ["Si -0.849 -3.383 -1.321", "Si 0.264 -1.573 -0.323", "Si -0.479 -1.305 1.890", "Si 2.595 -1.858 -0.409", "O -3.812 1.055 -0.320", "O -0.151 -0.233 -1.281", "P -0.398 1.308 -1.071", "O -0.296 1.658 0.379", "O -1.769 1.633 -1.732", "O 0.607 2.049 -2.002", "O -2.567 2.093 1.846", "O 3.026 1.973 -1.181", "O 2.245 1.818 1.405", "H -2.319 -3.162 -1.283", "H -0.526 -4.626 -0.573", "H -0.424 -3.544 -2.736", "H -0.375 -2.643 2.535", "H -1.901 -0.879 1.918", "H 0.347 -0.348 2.665", "H 3.294 -0.851 0.430", "H 3.076 -1.740 -1.810", "H 2.920 -3.215 0.103", "H -3.927 0.097 -0.225", "H 1.595 2.033 -1.704", "H -2.547 1.532 2.637", "H -2.607 1.364 -1.190", "H -3.484 1.373 0.564", "H -1.696 1.948 1.405", "H 3.503 2.801 -1.344", "H 2.880 1.933 -0.198", "H 1.300 1.730 1.135", "H 2.474 0.959 1.792"]}, "run_times": ["search by a learned potential (OrbMol-v2) plus a model of solvation (32 atoms): 823 s on 32 vCPUs (AMD EPYC).", "convergence of saddles, with the descents to their ends, by B3LYP-D4 in C-PCM water, in PySCF, 5 runs (32 atoms): 680 to 2,949 s each on 16 vCPUs (AMD EPYC).", "relaxation of the lowest candidates by B3LYP-D4 in C-PCM water, in PySCF, 2 runs (32 atoms): 801 to 926 s each on 16 vCPUs (Intel Xeon).", "vibrations by B3LYP-D4 in C-PCM water, in PySCF, 3 runs (32 atoms): 934 to 1,149 s each on 32 vCPUs (Intel Xeon).", "def2-TZVPD single points in PySCF, in four functionals in SMD water, and in ωB97M-V also in C-PCM and a vacuum, 7 runs (32 atoms): 740 to 1,019 s each on 8 vCPUs (AMD EPYC, Intel Xeon).", "search by a learned potential (OrbMol-v2) plus a model of solvation, 3 runs (15 to 20 atoms): 21 to 474 s each on 16 vCPUs (AMD EPYC, Intel Xeon).", "relaxation of the lowest candidates by B3LYP-D4 in C-PCM water, in PySCF, 4 runs (3 to 17 atoms): 17 to 276 s each on 4 vCPUs (AMD EPYC).", "vibrations by B3LYP-D4 in C-PCM water, in PySCF, 3 runs (15 to 20 atoms): 125 to 410 s each on 16 vCPUs (AMD EPYC).", "search by a learned potential (OrbMol-v2) plus a model of solvation, 2 runs (3 to 8 atoms): 10 to 161 s each on 4 vCPUs (AMD EPYC).", "vibrations by B3LYP-D4 in C-PCM water, in PySCF, 2 runs (3 to 8 atoms): 7 to 79 s each on 4 vCPUs (AMD EPYC).", "relaxation of the lowest candidates by B3LYP-D4 in C-PCM water, in PySCF (20 atoms): 424 s on 8 vCPUs (Intel Xeon).", "def2-TZVPD single points in PySCF, in four functionals in SMD water, and in ωB97M-V also in C-PCM and a vacuum, 5 runs (3 to 20 atoms): 18 to 465 s each on 4 vCPUs (AMD EPYC)."]}